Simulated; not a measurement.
{"formula": "YScO2Te", "space_group": "P2_1/m", "property": "large polarons", "method": {"name": "r²SCAN, by Fröhlich's model and Feynman's solution of it, from the band masses, the Born charges and the vibrations at Γ", "program": "dft", "known_error": "In our tests on six simple semiconductors and halides, the electrons' coupling lay within 20% of the value that follows from measurements in five (listed by Devreese, arXiv:cond-mat/0004497) and was half of it in CuCl (whose measured phonon we took from memory), and holes, edges of d or f bands and compounds of Pb, Bi or Po weren't tested."}, "notes": ["Spin–orbit coupling is left out. Where an edge is made of the levels of Te, other than s levels, it can change that carrier's mass severalfold, and the other values change with the mass.", "Masses are in electron masses, at the polar phonons' energy from each band edge, and α is the Fröhlich coupling. The model leaves out short-range forces, which can trap a carrier whatever its α.", "Here k is in the reciprocal vectors of the cell that is given.", "The remaining notes are on the crystal's structure and ground state.", "The gap in r²SCAN is typically 20 to 30% too narrow, by our tests."], "structure": {"cell": {"a": 6.634, "b": 3.987, "c": 7.454, "beta": 108.28}, "sites": [["Y", "2e", 0.177, 0.25, 0.4276], ["Sc", "2e", 0.1423, 0.25, 0.9147], ["O", "2e", 0.982, 0.25, 0.6309], ["O", "2e", 0.9812, 0.25, 0.1092], ["Te", "2e", 0.5409, 0.25, 0.2455]], "relaxed_in": "r²SCAN", "starting_structure": "a calculated one from the Alexandria database"}, "values": {"electron_frohlich_coupling": 1.71, "electron_polaron_binding_meV": 76, "electron_polaron_mass_m_e": 1.0, "hole_frohlich_coupling": 1.72, "hole_polaron_binding_meV": 78, "hole_polaron_mass_m_e": 0.93, "mean_longitudinal_polar_phonon_meV": 44}, "ground_state": {"method": "r²SCAN", "program": "dft", "energy_above_hull_meV_per_atom": 4, "magnetic_order": "none"}, "notes_on_the_results": {"notes": ["ε∞ is 6.24 and ε₀ is 17.3, and 1/ε∞ − 1/ε₀, as a mean over directions, is 0.102. The longitudinal polar modes that screen most lie between 13 and 73 meV. One mean stands for them only roughly.", "Electrons, at a point near k = (0.5, 0.45, −0.5): the conductivity mass is 0.73, and α uses ⟨√m⟩² = 0.81. Summed over the polar modes, α is 1.71, and with a mean phonon of 44 meV the length √(ħ/2mω) is 10.4 Å. The polaron is bound by 76.5 meV, and its mass is 1.0. By direction and band, the masses run from about 0.46 to 1.5 or more, so one mass stands for them only roughly.", "Holes, at Γ: the conductivity mass is 0.52, and α uses ⟨√m⟩² = 0.84. Summed over the polar modes, α is 1.72, and with a mean phonon of 44 meV the length √(ħ/2mω) is 10.1 Å. The polaron is bound by 77.6 meV, and its mass is 0.93. With the band's anisotropy, the coupling is taken to add to the polaron's mass as α = 2.85 would in a round band. By direction and band, the masses run from about 0.19 to 7.4 or more, so one mass stands for them only roughly."]}, "run_times": {"this_property": ["r²SCAN DFPT Γ-point phonons, permittivity and Born charges with their ground state (10 atoms, 80 k-points, further k-points of its own for the field's response): 71 s on 16 vCPUs (AMD EPYC).", "r²SCAN single point with band energies (10 atoms, 50 k-points, bands at 196 k-points): 13 s on 16 vCPUs (AMD EPYC).", "r²SCAN single point with band energies, 2 runs (10 atoms, 50 k-points): 8 s (bands at 6 k-points) and 23 s (bands at 105 k-points) on 4 vCPUs (AMD EPYC).", "Together these used 24 vCPU-minutes."]}}